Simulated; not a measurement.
{"formula": "BaV2TeO8", "space_group": "P2_1/c", "property": "effective masses", "method": {"name": "r²SCAN without spin–orbit coupling or phonons, as the bare bands' conductivity masses, averaged over each edge's carriers at 300 K", "program": "The DFT code and BoltzTraP2 26.3.1"}, "notes": ["A carrier's mass is the harmonic mean over directions.", "The distance to the next band is the least at one k-point, among the states within 0.1 eV of the edge.", "A density-of-states mass gives the effective density of states at 300 K, and can lie under the conductivity mass where a band isn't parabolic.", "Spin–orbit coupling on its heavy atoms can change the masses markedly.", "Values are capped at 50 mₑ. A heavier mass is only rough, and the interpolation's noise can make it far too light.", "Coordinates of k are in the reciprocal axes of the conventional cell.", "The remaining notes are on the crystal's structure and ground state.", "In our tests on thirteen oxides of pentavalent V, the gap in r²SCAN was from 13% narrower than the measured one to 30% wider, and more often wider."], "caution": "Some of these results are doubtful; see the notes after them.", "structure": {"cell": {"a": 9.675, "b": 5.625, "c": 14.302, "beta": 111.8}, "sites": [["Ba", "4e", 0.2533, 0.1867, 0.161], ["V", "4e", 0.0185, 0.1508, 0.3649], ["V", "4e", 0.494, 0.1595, 0.4124], ["Te", "4e", 0.2161, 0.6666, 0.4079], ["O", "4e", 0.0674, 0.1277, 0.2662], ["O", "4e", 0.0749, 0.6202, 0.937], ["O", "4e", 0.1043, 0.0994, 0.941], ["O", "4e", 0.1638, 0.6712, 0.1733], ["O", "4e", 0.3457, 0.6126, 0.5439], ["O", "4e", 0.3626, 0.1372, 0.8595], ["O", "4e", 0.3737, 0.543, 0.9543], ["O", "4e", 0.487, -0.0103, 0.6807]], "relaxed_in": "r²SCAN", "starting_structure": "a measured one from the Crystallography Open Database"}, "values": {"electron_mass_mₑ": 30, "electron_masses_by_direction_mₑ": {"along b": 12, "at 4° from c": "over 50", "at 4° from the normal to the bc plane": "over 50"}, "electron_density_of_states_mass_mₑ": 20, "effective_density_of_conduction_states_at_300_K_per_cm3": 2.2e+21, "conduction_bottom_at": "near k = (0.4, 0.29, 0.12)", "distance_to_the_next_conduction_band_eV": 0.0, "hole_mass_mₑ": 1.5, "hole_masses_by_direction_mₑ": {"at 4° from the normal to the bc plane": 0.99, "at 4° from c": 1.8, "along b": 2.1}, "hole_density_of_states_mass_mₑ": 1.4, "effective_density_of_valence_states_at_300_K_per_cm3": 4.4e+19, "valence_top_at": "Γ", "distance_to_the_next_valence_band_eV": 0.07}, "ground_state": {"method": "r²SCAN", "program": "dft", "energy_above_hull_meV_per_atom": 3, "magnetic_order": "none"}, "notes_on_the_results": {"notes": ["Electrons, whose edge lies at a point near k = (0.4, 0.29, 0.12): 11.6 mₑ along b, 91 at 4° from c and 260 at 4° from the normal to the bc plane, with a harmonic mean of 29.7. Their density-of-states mass, with all bands and valleys, is 19.6 mₑ. At the edge's own wavevector, the next band lies 0.02 eV higher. Among the states within 0.1 eV of the edge, that vertical distance falls to zero."], "on_the_method": {"known_error": "We have no test on bands as narrow as its electrons', whose masses depend strongly on the functional, and whose real carriers often hop as small polarons, while in our tests the holes' masses of nine semiconductors were 13% off HSE06's."}}, "run_times": {"this_property": ["r²SCAN single point with band energies, 7 runs (48 atoms, 12 k-points): from 14 s (bands at 5 k-points) to 2.5 min (bands at 320 k-points) on 16 vCPUs, summing to 9.2 min.", "BoltzTraP2, band interpolation and Boltzmann transport (48 atoms, 13 bands, 309 irreducible k-points): 13 s on 4 vCPUs (AMD EPYC).", "Together these used 2.5 vCPU-hours."]}}